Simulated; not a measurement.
{"material": "amorphous SiO₂/largely crystalline HfO₂ with an oxide layer of 75% Ti and 25% Pm", "family": "dipole layers between amorphous silica and largely crystalline hafnia", "design": {"dopant": "Ti", "codopant": "Pm", "share": 25}, "added_cations_1e14_per_cm2": {"Pm": 1.81, "Ti": 5.44}, "method": "Learned potentials made this structure. NEP89 quenched the two films, and PET-MAD relaxed them, and then, with every mass set to 25 u, melted the middle of the stack at 5000 K, held it at 3200 K for 4.5 ps, cooled it to 1400 K in 9 ps and then to 100 K, and relaxed it. r²SCAN in our DFT code at 500 eV (PAW, Γ point, dipole correction) then relaxed it for up to 12 steps, towards 0.12 eV/Å. Atoms tagged 0 stayed where the potentials put them, and those tagged 2 moved as one body. The undoped stacks' and crystalline oxides' values were calculated beforehand in our DFT code, with the same PAW files. A threshold shift is the vacuum step of a blank, which is the same stack with a layer of HfO₂, less this stack's. The learned potential is poor for open 4f shells, so it melted La in place of Pm, and only the DFT relaxation tells the two apart. There Pm is trivalent, with its 4f electrons held in the core, so their levels are left out of the gap.", "check_against_measurements": "This method missed its check: for six elements, differences between mean shifts were 0.32 V off, where 0.25 was allowed and predicting no change gives 0.44. That supports a large change's direction, and not its size. The other quantities are unchecked. No measured shift was compared for Pm. Measured with Ti alone, in other stacks: about +0.25 V for 1 nm of its oxide (Maeng et al., Applied Physics Letters 96, 082905, 2010).", "limits": "There is no silicon channel, gate metal or fixed charge, and the layer was put at the interface by hand. The potentials have no explicit long-range electrostatics. PET-MAD's energies favour large dipoles more than r²SCAN's do, so it probably exaggerates differences between layers. The slab's free faces can set its gap. The melt's height is fixed by an assumed volume for each oxide, which the added thickness mostly repeats.", "note": "This is one small glass. Its step scatters from glass to glass by 0.6 to 1.2 V, depending on the layer, so only the mean of many is a prediction. A state's shares are as our DFT code divides it among the atoms, and another division would give other shares.", "caution": "Some of these results are doubtful; see the notes after them.", "zero_of_the_shifts": "The blank only adds HfO₂ to HfO₂, which should shift nothing, yet its vacuum step lies 0.26 ± 0.05 V from that of the stack with no layer, for an unknown cause. So the zero of these shifts is unsure by about that much, and those from the blank were mostly more negative than the measured ones. This layer's mean shift is negative from the blank and positive from the stack with no layer, so the calculation doesn't show which way it moves a threshold.", "threshold_shift_of_all_cells_V": {"mean": -0.133, "standard_error": 0.073, "cells": 127, "mean_from_the_stack_with_no_layer": 0.135}, "r2SCAN": {"vacuum_step_hafnia_less_silica_eV": -1.589, "slab_gap_eV": 2.825, "highest_filled_state_shares": {"O": 0.93, "Si": 0.01, "Hf": 0.02, "Pm": 0.02, "Ti": 0.02}, "lowest_empty_state_shares": {"O": 0.19, "Si": 0.01, "Hf": 0.01, "Pm": 0.0, "Ti": 0.79}, "threshold_shift_V": 0.294, "largest_force_left_eV_per_angstrom": 0.092, "dopants": {"Pm": {"effective_coordination_number": 5.75, "oxygen_bond_angstrom": 2.385, "share_of_its_oxygens_on_Si": 0.27, "share_of_its_oxygens_on_Hf": 0.55}, "Ti": {"effective_coordination_number": 4.0, "oxygen_bond_angstrom": 1.846, "share_of_its_oxygens_on_Si": 0.4, "share_of_its_oxygens_on_Hf": 0.35}}, "Si_O_Si_bridges": 44, "oxygens_on_one_Si": 8, "O_O_bonds": 0}, "structure_from_the_learned_potentials": {"cell_angstrom": [10.5, 10.5, 29.0], "elements": "O O Si O O O O Si O O O Si O O O Si O Si Si O O O O O O O Si O Si Si O O O Si O O Si O Si O Si O O O O Si O O Si O Si O O O O Si O O Si O O Si Si O O Si Si O Si Si O O O O Hf O O O O O O O O O Hf Hf O Hf Hf O O Hf O Hf O O O Hf O Hf Hf O O O O O O Hf Hf O O O Hf Hf O O Hf O Hf O O Hf O O O Hf O O O O Hf Hf O Hf O O O Hf O O O O Hf Hf O Pm O O Ti O O O Ti Ti O O O Ti Pm O O Ti O O Ti O O", "tags": "10001001100001100100101100100110101011111001100111110011100001001111001122121112221222121112211211212121222122111212121122221221111222112111212111111111111111111111111", "positions_angstrom": [[6.383, 9.211, 9.832], [10.329, 9.98, 5.422], [3.38, 1.358, 6.126], [6.757, 5.049, 8.319], [0.693, 9.233, 9.965], [6.169, 8.656, 5.622], [4.841, 9.188, 7.805], [3.725, 7.269, 10.363], [4.062, 7.987, 14.282], [3.032, 5.545, 5.197], [8.821, 7.913, 5.498], [7.364, 7.682, 6.166], [7.902, 3.769, 6.35], [8.143, 7.601, 10.528], [2.806, 2.14, 10.14], [0.332, 0.782, 6.241], [10.494, 8.426, 7.531], [4.056, 2.113, 9.146], [10.331, 9.633, 8.62], [9.469, 2.91, 8.347], [8.952, 4.547, 10.257], [4.723, 3.605, 8.947], [4.575, 6.187, 9.498], [4.99, 0.846, 9.614], [10.488, 4.592, 6.642], [1.016, 7.548, 5.232], [10.128, 3.678, 9.613], [3.54, 8.05, 5.86], [9.413, 3.357, 6.786], [3.702, 8.529, 12.773], [6.861, 1.11, 13.498], [0.295, 0.471, 7.844], [0.279, 2.672, 10.672], [10.304, 8.426, 5.9], [4.332, 7.323, 11.868], [1.853, 0.997, 5.805], [1.175, 8.138, 11.102], [8.27, 5.793, 12.379], [1.741, 2.336, 11.319], [7.947, 3.157, 12.228], [0.562, 1.022, 13.475], [9.912, 2.078, 5.918], [6.963, 6.157, 5.862], [6.352, 4.702, 10.84], [0.818, 4.666, 9.108], [3.625, 4.202, 5.964], [1.872, 6.428, 7.363], [2.119, 7.005, 10.374], [7.704, 8.522, 9.251], [3.793, 8.864, 9.969], [5.583, 4.896, 9.432], [0.741, 10.311, 14.561], [3.558, 1.579, 7.732], [3.666, 2.724, 5.274], [2.263, 3.386, 12.378], [4.972, 9.747, 9.307], [2.565, 3.431, 16.29], [4.324, 0.111, 5.658], [2.386, 6.914, 5.879], [5.187, 4.408, 6.331], [7.48, 7.823, 7.765], [8.765, 7.308, 12.027], [4.714, 9.126, 6.203], [2.556, 3.998, 7.187], [10.361, 7.498, 11.805], [8.126, 2.089, 13.413], [7.857, 4.55, 11.432], [1.414, 0.93, 12.125], [6.7, 4.818, 6.708], [1.29, 4.928, 7.599], [9.444, 1.12, 13.237], [8.781, 9.718, 9.044], [6.361, 5.758, 23.738], [1.111, 8.512, 21.978], [2.922, 3.352, 18.229], [1.102, 5.784, 21.786], [2.128, 8.688, 12.324], [1.144, 4.688, 18.301], [8.118, 9.994, 18.149], [4.614, 8.514, 21.966], [4.613, 0.538, 21.781], [6.361, 0.508, 23.734], [8.251, 2.202, 18.031], [2.858, 5.759, 23.732], [9.863, 9.632, 22.275], [8.109, 1.795, 23.371], [2.881, 4.676, 20.138], [8.11, 7.044, 23.368], [1.056, 0.784, 19.64], [4.656, 2.195, 18.065], [9.894, 7.19, 19.882], [4.611, 1.796, 23.365], [4.609, 3.262, 21.976], [4.615, 0.835, 19.628], [6.371, 4.67, 20.071], [9.86, 8.196, 23.803], [2.773, 9.901, 20.064], [8.098, 0.825, 19.676], [6.358, 8.199, 23.79], [4.568, 6.006, 19.648], [4.61, 7.048, 23.36], [8.461, 6.093, 15.452], [6.358, 2.949, 23.799], [6.386, 1.928, 19.843], [1.106, 3.259, 21.975], [9.858, 5.754, 23.738], [8.116, 8.508, 21.978], [9.789, 8.642, 18.438], [9.856, 4.378, 22.268], [9.857, 2.947, 23.796], [6.266, 7.195, 19.802], [9.826, 4.733, 20.181], [8.08, 6.092, 19.673], [2.857, 4.38, 22.268], [9.867, 9.882, 20.101], [2.864, 8.198, 23.789], [2.856, 8.713, 18.381], [9.864, 0.506, 23.747], [9.867, 3.456, 18.637], [2.887, 7.206, 19.758], [2.858, 2.948, 23.795], [2.864, 9.631, 22.264], [8.116, 0.533, 21.79], [4.612, 5.784, 21.782], [8.108, 7.465, 18.141], [1.109, 1.795, 23.367], [2.865, 0.507, 23.732], [4.637, 9.925, 18.193], [6.591, 8.344, 16.059], [6.398, 9.887, 20.099], [6.276, 3.423, 18.362], [6.36, 4.38, 22.27], [8.107, 3.255, 21.975], [1.107, 7.046, 23.367], [9.842, 1.936, 20.044], [9.912, 3.787, 16.54], [8.108, 5.783, 21.786], [1.15, 6.095, 19.711], [4.553, 4.694, 18.178], [0.954, 9.961, 18.001], [1.106, 0.537, 21.786], [0.845, 2.099, 18.025], [6.367, 9.631, 22.264], [6.4, 8.66, 18.393], [8.165, 4.75, 18.139], [1.144, 5.45, 15.996], [4.956, 10.345, 15.384], [8.391, 2.857, 14.818], [8.143, 4.364, 16.055], [4.388, 10.002, 12.681], [2.536, 5.049, 14.33], [6.501, 3.892, 16.387], [5.095, 0.762, 13.826], [2.664, 3.32, 14.244], [0.946, 2.295, 14.427], [1.06, 7.422, 17.869], [8.319, 8.11, 13.411], [0.98, 8.848, 15.687], [9.924, 1.418, 16.206], [9.577, 8.811, 16.208], [4.591, 7.566, 17.722], [4.606, 8.654, 15.838], [2.768, 8.942, 16.332], [0.93, 7.449, 14.781], [8.193, 7.871, 15.259], [4.203, 2.27, 14.017], [2.797, 1.892, 19.725]]}, "structure_after_r2SCAN": {"cell_angstrom": [10.5, 10.5, 29.0], "elements": "O O Si O O O O Si O O O Si O O O Si O Si Si O O O O O O O Si O Si Si O O O Si O O Si O Si O Si O O O O Si O O Si O Si O O O O Si O O Si O O Si Si O O Si Si O Si Si O O O O Hf O O O O O O O O O Hf Hf O Hf Hf O O Hf O Hf O O O Hf O Hf Hf O O O O O O Hf Hf O O O Hf Hf O O Hf O Hf O O Hf O O O Hf O O O O Hf Hf O Hf O O O Hf O O O O Hf Hf O Pm O O Ti O O O Ti Ti O O O Ti Pm O O Ti O O Ti O O", "tags": "10001001100001100100101100100110101011111001100111110011100001001111001122121112221222121112211211212121222122111212121122221221111222112111212111111111111111111111111", "positions_angstrom": [[6.372, 9.224, 9.827], [10.329, 9.98, 5.422], [3.38, 1.358, 6.126], [6.757, 5.049, 8.319], [0.674, 9.244, 9.966], [6.169, 8.656, 5.622], [4.841, 9.188, 7.805], [3.692, 7.288, 10.345], [3.96, 8.078, 14.244], [3.032, 5.545, 5.197], [8.821, 7.913, 5.498], [7.364, 7.682, 6.166], [7.902, 3.769, 6.35], [8.122, 7.599, 10.497], [2.787, 2.136, 10.138], [0.332, 0.782, 6.241], [10.494, 8.426, 7.531], [4.044, 2.118, 9.148], [10.331, 9.633, 8.62], [9.469, 2.91, 8.347], [8.947, 4.586, 10.247], [4.723, 3.605, 8.947], [4.545, 6.199, 9.485], [4.977, 0.854, 9.619], [10.488, 4.592, 6.642], [1.016, 7.548, 5.232], [10.11, 3.692, 9.606], [3.54, 8.05, 5.86], [9.413, 3.357, 6.786], [3.638, 8.603, 12.724], [6.73, 1.168, 13.384], [0.295, 0.471, 7.844], [0.226, 2.638, 10.636], [10.304, 8.426, 5.9], [4.291, 7.383, 11.852], [1.853, 0.997, 5.805], [1.131, 8.143, 11.099], [8.249, 5.827, 12.38], [1.687, 2.344, 11.283], [7.9, 3.209, 12.194], [0.46, 1.107, 13.462], [9.912, 2.078, 5.918], [6.963, 6.157, 5.862], [6.329, 4.762, 10.833], [0.82, 4.658, 9.107], [3.625, 4.202, 5.964], [1.872, 6.428, 7.363], [2.086, 7.014, 10.38], [7.693, 8.539, 9.236], [3.761, 8.877, 9.936], [5.564, 4.915, 9.42], [0.597, 10.466, 14.616], [3.558, 1.579, 7.732], [3.666, 2.724, 5.274], [2.16, 3.468, 12.29], [4.96, 9.756, 9.302], [2.362, 3.707, 16.185], [4.324, 0.111, 5.658], [2.386, 6.914, 5.879], [5.187, 4.408, 6.331], [7.48, 7.823, 7.765], [8.716, 7.347, 12.006], [4.714, 9.126, 6.203], [2.556, 3.998, 7.187], [10.314, 7.517, 11.807], [8.017, 2.122, 13.359], [7.838, 4.603, 11.407], [1.37, 0.976, 12.155], [6.7, 4.818, 6.708], [1.29, 4.928, 7.599], [9.346, 1.173, 13.2], [8.774, 9.729, 9.027], [6.129, 6.076, 23.592], [0.879, 8.83, 21.831], [2.698, 3.615, 18.127], [0.871, 6.102, 21.64], [2.061, 8.73, 12.312], [0.916, 4.948, 18.152], [7.886, 10.202, 18.034], [4.383, 8.832, 21.82], [4.382, 0.857, 21.635], [6.129, 0.826, 23.587], [8.132, 2.385, 17.845], [2.627, 6.077, 23.586], [9.632, 9.95, 22.129], [7.877, 2.113, 23.224], [2.655, 4.969, 19.98], [7.878, 7.362, 23.222], [0.846, 1.048, 19.509], [4.412, 2.44, 17.924], [9.685, 7.467, 19.748], [4.379, 2.115, 23.218], [4.378, 3.58, 21.829], [4.403, 1.094, 19.475], [6.145, 4.957, 19.917], [9.629, 8.515, 23.656], [2.559, 10.191, 19.923], [7.899, 1.093, 19.513], [6.127, 8.517, 23.643], [4.354, 6.314, 19.484], [4.379, 7.367, 23.213], [8.305, 6.228, 15.382], [6.127, 3.267, 23.653], [6.189, 2.208, 19.655], [0.875, 3.578, 21.828], [9.626, 6.073, 23.592], [7.885, 8.827, 21.831], [9.549, 8.892, 18.312], [9.624, 4.697, 22.122], [9.626, 3.265, 23.649], [6.072, 7.472, 19.729], [9.599, 5.008, 20.025], [7.859, 6.318, 19.528], [2.625, 4.698, 22.122], [9.637, 10.172, 19.956], [2.632, 8.516, 23.643], [2.645, 8.974, 18.269], [9.632, 0.824, 23.601], [9.66, 3.698, 18.492], [2.626, 7.487, 19.641], [2.626, 3.266, 23.649], [2.632, 9.949, 22.118], [7.884, 0.851, 21.644], [4.38, 6.102, 21.636], [7.885, 7.673, 18.02], [0.877, 2.113, 23.221], [2.633, 0.825, 23.585], [4.418, 10.156, 18.052], [6.396, 8.496, 15.978], [6.162, 10.188, 19.96], [6.02, 3.691, 18.206], [6.129, 4.698, 22.123], [7.875, 3.574, 21.829], [0.876, 7.364, 23.22], [9.639, 2.224, 19.919], [9.75, 3.998, 16.382], [7.876, 6.101, 21.64], [0.916, 6.363, 19.557], [4.345, 4.948, 18.044], [0.736, 10.197, 17.881], [0.874, 0.855, 21.64], [0.667, 2.349, 17.898], [6.135, 9.95, 22.118], [6.199, 8.899, 18.305], [7.941, 4.936, 17.99], [0.906, 5.576, 15.865], [4.779, 10.512, 15.28], [8.238, 2.869, 14.785], [7.952, 4.488, 15.914], [4.296, 10.084, 12.594], [2.285, 5.22, 14.171], [6.294, 4.05, 16.227], [4.948, 0.903, 13.713], [2.509, 3.506, 14.146], [0.812, 2.433, 14.364], [0.823, 7.657, 17.661], [8.205, 8.189, 13.342], [0.778, 8.922, 15.676], [9.855, 1.649, 16.103], [9.339, 8.985, 16.11], [4.39, 7.759, 17.716], [4.446, 8.836, 15.766], [2.595, 9.092, 16.228], [0.689, 7.557, 14.718], [8.008, 8.008, 15.184], [4.067, 2.417, 13.928], [2.583, 2.166, 19.618]]}, "notes_on_the_results": {"known_limit": "Where our DFT code holds a lanthanide's 4f shell in the core, it uses pslibrary's PAW files with an added f projector. That projector was set by agreement with VASP, so a repeat in VASP isn't wholly independent. "}, "run_times": ["melt and quench of 2 cells with the learned potential PET-MAD, 64 runs (167 atoms): 2,032 to 8,424 s each on 4 vCPUs (AMD EPYC, Intel Xeon).", "r²SCAN relaxation in our DFT code, 128 runs (167 atoms): 123 to 1,285 s each on 16 vCPUs (AMD EPYC, Intel Xeon).", "HSE06 single point in our DFT code, 4 runs (167 atoms): 502 to 1,219 s each on 16 vCPUs (AMD EPYC, Intel Xeon)."]}